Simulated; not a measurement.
{"formula": "Sr8Ag2N", "space_group": "C2/m", "property": "relaxed structure and formation energy", "method": {"name": "r²SCAN+rVV10", "program": "dft", "known_error": "On crystals of molecules or chains in our tests, it missed measured formation enthalpies by 0.07 eV per atom and volumes by 3% on average. Its competing phases and elements may have used any of our builds. Put on one zero, their energies agreed within 0.13 meV per atom in nine of ten, but about one magnetic run in fifty ended in another state."}, "notes": ["A learned potential took the relaxation's first steps, and DFT finished it. No distortion of lower symmetry was looked for, except any that an order of spins or orbitals brings, so the crystal may be unstable against one.", "The hull is built from a list of measured and predicted phases of these elements, in the same method. Most of those were relaxed by a learned potential and then loosely by DFT, which in a few left the potential's cell as it was.", "In our tests the cohesive energies of 22 transition metals missed by 0.4 eV per atom on average, and a compound carries its elements' errors in proportion.", "The states at the Fermi level are averaged over about 0.1 eV.", "A label such as Sr1 counts that element's sites, in the structure's order.", "The formation energy is relative to fcc Sr (ferromagnetic in r²SCAN+rVV10, unlike the real metal; the moments lower that metal by about 8 meV per Sr atom), fcc Ag and N₂ molecules.", "Our list of phases has no other structure of this formula, so none was compared."], "caution": "Some of these results are doubtful; see the notes after them.", "values": {"formation_energy_eV_per_atom": -0.235, "energy_above_hull_meV_per_atom": 58, "cohesive_energy_eV_per_atom": 2.66, "band_gap_eV": 0.0, "states_at_fermi_level_per_eV_per_atom": 0.56, "unenhanced_sommerfeld_coefficient_mJ_per_K2_per_mol_of_atoms": 1.32, "density_g_per_cm3": 3.53, "volume_Å3_per_atom": 39.78, "magnetic_order": "ferromagnetic", "kind_of_order_is_decided_in_this_method": false, "net_moment_μB_per_formula_unit": 0.85, "dimensions_of_bonding": 1, "is_polar": false, "nearest_neighbours_Å": {"Sr–N": 2.56, "Ag–Ag": 2.86, "Sr–Ag": 3.15}, "neighbours": {"Sr1": "1 N at 2.79 Å and 1 Ag at 3.23 Å (N–Sr–Ag 83°)", "Sr2": "3 Ag (1 at 3.15 and 2 at 4.04 Å)", "Sr3": "1 N at 2.56 Å and 2 Ag at 3.26 and 3.29 Å", "Ag": "1 Ag at 2.86 Å and 8 Sr (6 at 3.15 to 3.29 and 2 at 4.04 Å)", "N": "6 Sr (4 at 2.56 and 2 at 2.79 Å) [NSr₆ octahedron]"}, "shortest_distances_of_other_pairs_Å": {"Sr–Sr": 3.56}, "lowest_mixture_of_other_formulas": [{"formula": "Sr3Ag2", "space_group": "R-3", "share_of_atoms": 0.455, "formation_energy_eV_per_atom": -0.211, "structure_is_from": "the Materials Project"}, {"formula": "Sr2N", "space_group": "R-3m", "share_of_atoms": 0.273, "formation_energy_eV_per_atom": -0.724, "structure_is_from": "the Materials Project"}, {"formula": "Sr", "share_of_atoms": 0.273}], "energy_above_that_mixture_meV_per_atom": 58}, "structure": {"cell": {"a": 14.301, "b": 7.539, "c": 8.116, "beta": 90.42}, "sites": [["Sr", "4i", 0.1869, 0, 0.9048], ["Sr", "4i", 0.3048, 0, 0.4063], ["Sr", "8j", 0.0365, 0.2358, 0.2185], ["Ag", "4i", 0.098, 0, 0.5373], ["N", "2a", 0, 0, 0]], "relaxed_in": "r²SCAN+rVV10", "before_relaxation": {"source": "a calculated one from the Alexandria database", "space_group": "C2/m", "cell": {"a": 14.414, "b": 7.53, "c": 8.254, "beta": 90.7}, "sites": [["Sr", "4i", 0.1881, 0, 0.9045], ["Sr", "4i", 0.3055, 0, 0.4003], ["Sr", "8j", 0.0377, 0.2346, 0.2166], ["Ag", "4i", 0.0999, 0, 0.539], ["N", "2a", 0, 0, 0]]}}, "notes_on_the_results": {"notes": ["The strongest bonds, judged by their lengths, form chains, and the shortest contact between those is Sr–Sr at 3.98 Å.", "The magnetic order is undecided, since no order with opposed spins was tried. DFT often gives a metal weak moments that the real one lacks, so this one's may not be real.", "The Sr–Sr contact of 3.98 Å isn't counted as a bond, but is at most 5% longer than the bonds in Sr metal, so the crystal's bonding may well be three-dimensional after all."]}, "run_times": {"relaxation_and_ground_state": ["The learned potential PET-MAD, first guess at the structure, which DFT may not use (11 atoms): 11 s on 4 vCPUs (AMD EPYC).", "r²SCAN+rVV10 single point (11 atoms, 3×3×3 k-mesh, spin-polarised): 63 s on 4 vCPUs (Intel Xeon).", "r²SCAN+rVV10 single point, 3 runs (11 atoms, 90 k-points, light settings): from 8 s to 25 s (spin-polarised) on 16 vCPUs (AMD EPYC), summing to 54 s.", "r²SCAN+rVV10 relaxation, 4 runs (11 atoms): from 18 s (240 k-points, 3 steps) to 56 s (240 k-points, spin-polarised, 3 steps) on 16 vCPUs (AMD EPYC), summing to 2.4 min.", "r²SCAN+rVV10 single point with band energies (11 atoms, 240 k-points, bands at 139 k-points, spin-polarised): 73 s on 16 vCPUs (AMD EPYC).", "Together these used 77 vCPU-minutes."]}}